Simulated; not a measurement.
{"formula": "Nb2F13", "space_group": "P-1", "property": "magnetocrystalline anisotropy and orbital moments", "method": {"name": "r²SCAN with spin–orbit coupling, by second variation with a local stand-in for r²SCAN's exchange–correlation kernel in the spins' response", "program": "dft", "known_error": "Our tests hardly cover such a crystal, and so don't give its error."}, "notes": ["These values belong to the calculated collinear order, which may well not be the real one, and another order would have others.", "Orbital moments are means over a site's atoms, within atomic spheres, in second variation, and positive where parallel to the atom's spin.", "The finest k-mesh has 480 points, with 117 empty bands and a smearing of 0.05 eV.", "The anisotropy is for 0 K, and includes the dipolar energy. We haven't tested the orbital moments against measurements.", "An element's sites are numbered as they come in the structure.", "The remaining notes are on the crystal's structure and ground state.", "Where the moments lie on non-metals, the gap in r²SCAN+rVV10 can be far narrower than a hybrid functional's.", "r²SCAN+rVV10 can choose the wrong magnetic order, or give one to a crystal that really has none."], "caution": "Some of these results are doubtful; see the notes after them.", "values": {"anisotropy_constant_MJ_per_m3": 0.01, "anisotropy_energy_meV_per_magnetic_atom": 0.013, "easy_axis": "[0.20 1 0.61]", "hard_axis": "[−0.57 1 −0.88]", "direction_is_clear_of_the_known_error": false, "spin_magnetisation_T": 0.06, "orbital_moments_μB": {"spins along [0.20 1 0.61]": {"F1": 0.0}, "spins along [1 0.05 −0.31]": {"F1": 0.005}}}, "structure": {"cell": {"a": 5.034, "b": 6.056, "c": 7.068, "alpha": 71.86, "beta": 86.47, "gamma": 79.97}, "sites": [["Nb", "2i", 0.1687, 0.8691, 0.3295], ["F", "1a", 0, 0, 0], ["F", "2i", 0.0395, 0.6239, 0.2887], ["F", "2i", 0.0642, 0.1981, 0.1793], ["F", "2i", 0.1904, 0.0852, 0.5212], ["F", "2i", 0.3445, 0.6729, 0.5556], ["F", "2i", 0.3798, 0.568, 0.9552], ["F", "2i", 0.4896, 0.8694, 0.1917]], "relaxed_in": "r²SCAN+rVV10", "starting_structure": "a calculated one from the Alexandria database"}, "ground_state": {"method": "r²SCAN+rVV10", "program": "dft", "energy_above_hull_meV_per_atom": 81, "magnetic_order": "ferromagnetic", "kind_of_order_is_decided_in_this_method": false}, "notes_on_the_results": {"notes": ["These values may be far off, even in sign, since it is an insulator in which F's moment isn't that of a d shell.", "Spin–orbit coupling is added to the collinear state by second variation. In r²SCAN the spin moments within atomic spheres are F1 0.54, F3 0.23 μB. Without spin–orbit coupling, and on a rough k-mesh, the gap is about 1.2 eV.", "The easiest direction comes out as [0.20 1 0.61]. Spins along [1 0.05 −0.31] cost 0.0132 meV per magnetic atom more, and along [−0.57 1 −0.88], the hardest, 0.0148. The barrier between the first two is K = 0.0105 MJ/m³. K is less than semilocal functionals usually miss by in an insulator, so which direction is easier isn't settled.", "In meV per magnetic atom, the energy along [1 0.05 −0.31] less that along [0.20 1 0.61] is made of +0.0080 from spin–orbit coupling in second variation and +0.0052 from the dipolar fields of every atom's moment, an anion's too (without a sample's shape). Half the change in each element's spin–orbit energy is Nb +0.0007, F +0.0073. That splits what two elements cause together equally between them, and would add up to the first part if second order were exact.", "The anisotropy field 2|K|/M would be 0.46 T and the hardness 1.98, but no field, magnetic hardness or energy product is given as a value, since K's sign isn't settled.", "The remaining notes are on the crystal's structure and ground state.", "The magnetic order is undecided, since the lowest states are too close to rank with confidence."]}, "run_times": {"this_property": ["r²SCAN single point with force-theorem magnetic anisotropy, 2 runs (15 atoms, 60 k-points, spin-polarised): 27 s and 1.8 min (480-point k-mesh for the non-self-consistent bands) on 16 vCPUs (AMD EPYC).", "pymatgen, Ewald sums of magnetic dipoles: 2 s on 4 vCPUs (AMD EPYC).", "Together these used 37 vCPU-minutes."]}}